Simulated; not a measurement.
{"property": "how strain changes a hop's barrier", "host": "zircon-type ZrSiO4", "formula": "ZrSiO4", "defect": "an interstitial Cu", "symbol": "Cu_i", "method": "Plane-wave PAW DFT, in a supercell of 180 sites with one k-point away from Γ, Gaussian smearing of 0.01 eV and no symmetry, at 0 K and without vibrations, dispersion or spin–orbit coupling. The starts are the lowest form and the highest saddle of the lowest path for long-range travel that a search with elastic bands had found in r²SCAN, without strain and with an older build. r²SCAN relaxed the atoms to 0.005 eV/Å without strain, and to 0.01 at each strain of the series. The saddle, to twice those forces, came from a minimum-mode search that tested its curvature and order once but not its ends, and was mostly followed by relaxations across that mode and our own Newton steps along it. HSE06 and PBEsol each moved the atoms again, without strain. Each method has its own lattice and elastic constants, and its cutoff's middle is 570 eV in r²SCAN, 510 eV in HSE06 and 510 eV in PBEsol. Each relaxed cell was searched for lower electronic states. A strained one starts from the unstrained structure and magnetic order, so another form may come lower under strain. Dipoles come from the stress less the perfect supercell's, averaged over the defect's own symmetry. Charged formation energies have Kumagai and Oba's correction, with r²SCAN's static permittivity and its slope in the strain. Their dipoles take the band edge's own slope, in place of the program's estimated offset. A barrier is a plain difference of energies.", "known_error": "This kind missed its check against measurements. The main methods missed five measured migration volumes, all small, by 93% of their mean size on average. Only one was in a host with a gap, germanium, where r²SCAN has the right sign but over twice the size. No saddle's anisotropy was checked. A migration volume can depend on the supercell's size, mostly in oxides and Ge. In r²SCAN a larger supercell changed 13 of 77 migration volumes by over 10% and 0.5 Å³, with a median of 19% among those. Ten of them were among the 32 in oxides, and two among the five in Ge.", "definitions": "Strain and stress are positive in tension. The conventional cell's a lies along x and its b in the plane of x and y, and tensors are listed as xx, yy, zz, yz, xz and xy. The elastic dipole is minus the formation energy's slope in the strain, with the atoms' chemical potentials fixed. The relaxation volume is that energy's slope in the pressure, where 1 Å³ is 6.24 meV/GPa. It's the crystal's change of volume at a fixed number of sites. An atom's listed neighbours are only its nearest, and may leave out bonds that are over about a tenth longer. A charged defect's values depend on where its electrons go, and have the Fermi level tied to the valence band's top unless they name the conduction band. Where a strain splits either edge, dipoles and slopes take its mean. The barrier is the saddle's energy over the lowest form's, which needn't lie beside it, and leaves out the defect's formation. The migration dipole is the saddle's less the mean over the lowest form's orientations, and a positive migration volume means that pressure raises the barrier. Under biaxial strain the crystal is a film on the named plane with a free face, and under uniaxial stress a bar along the named direction with free sides, both by linear elasticity. Slopes are for the printed orientation under each equivalent plane or direction. The series takes at each sign the one that lowers the energy most, as if the defect could turn, and does so for the form and the saddle separately, so it gives the easiest copy of this hop, which needn't be enough for long-range travel. The barrier's slopes hold only while a strain splits the lowest form's orientations by less than kT.", "notes": ["This charge needn't be the stable one at a given Fermi level.", "Without strain, one such path runs only along one line, or any equivalent one, and the search found none as low that spreads further."], "host_crystal": {"space_group": "I4_1/amd", "a_b_c_Å": {"r²SCAN": [6.623, 6.623, 5.988], "HSE06": [6.616, 6.616, 5.966], "PBEsol": [6.616, 6.616, 5.976]}, "volume_per_atom_Å3": {"r²SCAN": 10.94, "HSE06": 10.88, "PBEsol": 10.9}, "bulk_modulus_GPa": {"r²SCAN": 223, "HSE06": 223, "PBEsol": 217}, "elastic_constants_in_r²SCAN_GPa": {"C11": 417, "C12": 66, "C13": 154, "C33": 480, "C44": 110, "C66": 49}, "band_gap_eV": {"r²SCAN": 5.24, "HSE06": 6.49, "PBEsol": 4.7}, "gap_under_pressure_meV_per_GPa": {"r²SCAN": 27.6, "HSE06": 27.5, "PBEsol": 25.8}}, "lowest_form": {"charge": 1, "net_spin_μB": 0, "structure_in_r²SCAN": {"point_group_within_0.1_Å": "2", "in_words": "One Cu lies between the sites, with 4 O at 1.94 to 2.05 Å, 1 Si at 2.44 Å and 1 Zr at 2.58 Å.", "nearest_atoms_Å": ["Cu 0.00 0.00 0.00", "O 1.84 -0.39 -0.45", "O -0.39 1.84 0.47", "O -1.71 -0.44 -1.03", "O -0.44 -1.71 1.05", "Si -1.73 -1.73 0.01", "Zr 1.82 1.82 0.01"]}, "Bader_charges_and_volumes_in_r²SCAN": "Cu +0.70 e and 9.8 Å³; the perfect host's O -1.52 e and 13.3 Å³; the perfect host's Si +3.32 e and 2.8 Å³; the perfect host's Zr +2.77 e and 9.6 Å³", "elastic_dipole_eV": {"r²SCAN": [12.1, 12.1, 6.4, 0.4, -0.4, 0.9], "HSE06": [12.0, 12.0, 6.5, 0.4, -0.4, 1.0], "PBEsol": [10.8, 10.8, 6.7, 0.4, -0.4, 1.1]}, "relaxation_volume_Å3": {"r²SCAN": 7.8, "HSE06": 7.8, "PBEsol": 7.3}, "relaxation_volume_with_the_Fermi_level_at_the_conduction_band_Å3": {"r²SCAN": 12.3, "HSE06": 12.2, "PBEsol": 11.5}}, "saddle": {"charge": 1, "net_spin_μB": 0, "structure_in_r²SCAN": {"point_group_within_0.1_Å": "2", "in_words": "One Cu lies between the sites, with 2 O at 1.91 Å, 2 O at 2.13 Å, 2 Si at 2.56 Å and 2 Zr at 2.63 Å.", "nearest_atoms_Å": ["Cu 0.00 0.00 0.00", "O -1.83 -0.45 0.29", "O 1.83 -0.45 -0.29", "O 0.43 1.73 1.17", "O -0.43 1.73 -1.17", "Si -1.73 -1.72 -0.77", "Si 1.73 -1.71 0.77", "Zr 1.76 1.80 -0.78", "Zr -1.76 1.80 0.78"]}, "Bader_charges_and_volumes_in_r²SCAN": "Cu +0.71 e and 9.7 Å³", "elastic_dipole_eV": {"r²SCAN": [12.5, 12.8, 6.3, 0.0, 0.3, 0.0], "HSE06": [12.5, 12.5, 6.3, 0.0, 0.4, 0.0], "PBEsol": [11.2, 11.6, 6.7, 0.0, 0.3, 0.0]}, "relaxation_volume_Å3": {"r²SCAN": 8.1, "HSE06": 8.1, "PBEsol": 7.7}, "relaxation_volume_with_the_Fermi_level_at_the_conduction_band_Å3": {"r²SCAN": 12.5, "HSE06": 12.5, "PBEsol": 11.8}}, "hop": {"largest_moves_between_its_ends": "Cu by (0.1, 0.0, 1.5) Å", "barrier_eV": {"r²SCAN": 0.04, "HSE06": 0.05, "PBEsol": 0.04}, "migration_dipole_eV": {"r²SCAN": [0.4, 0.7, -0.1, 0.0, 0.3, 0.0], "HSE06": [0.5, 0.6, -0.2, 0.0, 0.4, 0.0], "PBEsol": [0.4, 0.8, 0.0, 0.0, 0.3, 0.0]}, "migration_volume_Å3": {"r²SCAN": 0.3, "HSE06": 0.3, "PBEsol": 0.4}, "slopes_of_the_barrier": {"meV_per_%_of_biaxial_strain": {"(0 0 1)": {"r²SCAN": -12, "HSE06": -12, "PBEsol": -12}}, "meV_per_%_of_strain_under_uniaxial_stress": {"[1 0 0]": {"r²SCAN": -4, "HSE06": -6, "PBEsol": -3}, "[0 1 0]": {"r²SCAN": -7, "HSE06": -6, "PBEsol": -8}}}, "classical_rates_with_an_assumed_prefactor_of_1e13_per_s": {"at_400_°C": "A method's barrier is under 3 kT, so such a rate doesn't apply."}}, "agreement_of_the_methods": "Each of the defect's volumes and slopes has 3 methods. Of the 6 that aren't close to zero, they agree on every sign, and their range is a median 6% of the largest size.", "series_in_r²SCAN": {"hydrostatic_pressure": {"volume_change_%": [-1.5, 0.0, 1.5], "pressure_GPa": [3.48, 0.0, -3.21], "lowest_form": {"mean_distance_from_Cu_to_its_4_nearest_O_Å": [1.989, 1.994, 2.0]}, "saddle": {"mean_distance_from_Cu_to_its_4_nearest_O_Å": [2.02, 2.022, 2.024]}, "barrier_eV": [0.05, 0.044, 0.038]}, "biaxial_strain_on_(0 0 1)": {"strain_%": [-2.0, -1.0, 0.0, 1.0, 2.0], "stress_GPa": [-8.51, -4.05, 0.0, 3.64, 6.89], "volume_change_per_unit_strain": 1.36, "lowest_form": {"mean_distance_from_Cu_to_its_4_nearest_O_Å": [1.978, 1.986, 1.994, 2.003, 2.012]}, "saddle": {"mean_distance_from_Cu_to_its_4_nearest_O_Å": [2.018, 2.021, 2.022, 2.024, 2.027]}, "barrier_eV": [0.067, 0.056, 0.044, 0.033, 0.021]}, "uniaxial_stress_along_[1 0 0]_unless_another_is_named": {"strain_%": [-1.0, 0.0, 1.0], "stress_GPa": [-3.81, 0.0, 3.53], "volume_change_per_unit_strain": 0.65, "lowest_form": {"mean_distance_from_Cu_to_its_4_nearest_O_Å": [1.99, 1.994, 1.998]}, "saddle": {"direction": ["[1 0 0]", null, "[0 1 0]"], "mean_distance_from_Cu_to_its_4_nearest_O_Å": [2.021, 2.022, 2.022]}, "barrier_eV": [0.049, 0.044, 0.036]}}, "run_times": ["r²SCAN relaxation and search for lower states of the perfect supercell, in the DFT code (180 atoms): 416 s on 8 vCPUs (AMD EPYC).", "r²SCAN relaxation and search for lower states, in the DFT code (181 atoms): 368 s on 8 vCPUs (Intel Xeon).", "r²SCAN relaxations and searches for lower states under strain of the perfect supercell, in the DFT code, 4 runs (180 atoms): 612 to 976 s each on 8 vCPUs (AMD EPYC).", "r²SCAN relaxations and searches for lower states under strain, in the DFT code (181 atoms): 1,748 s on 8 vCPUs (AMD EPYC).", "r²SCAN saddle search and search for lower states, in the DFT code (181 atoms): 1,775 s on 8 vCPUs (Intel Xeon).", "r²SCAN saddle searches and searches for lower states under strain, in the DFT code (181 atoms): 1,771 s on 8 vCPUs (AMD EPYC).", "HSE06 relaxation and search for lower states of the perfect supercell, in the DFT code (180 atoms): 40 s on one H100.", "HSE06 relaxation and search for lower states, in the DFT code (181 atoms): 35 s on one H200.", "HSE06 saddle search and search for lower states, in the DFT code (181 atoms): 34 s on one H200.", "PBEsol relaxation and search for lower states of the perfect supercell, in the DFT code (180 atoms): 130 s on 8 vCPUs (AMD EPYC).", "PBEsol relaxation and search for lower states, in the DFT code (181 atoms): 172 s on 8 vCPUs (AMD EPYC).", "PBEsol saddle search and search for lower states, in the DFT code (181 atoms): 153 s on 8 vCPUs (AMD EPYC)."]}